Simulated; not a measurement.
{"formula": "La2MgGe3", "space_group": "Pnma", "property": "plasma frequency and Fermi velocity", "method": {"name": "r²SCAN", "program": "The DFT code and BoltzTraP2 26.3.1", "known_error": "In our tests on 28 metals, its plasma frequencies missed the measured ones by 13% in the median and were mostly too high, most of all in the magnets Fe and FeSn, at 1.7 and 2.6 times the measured."}, "notes": ["BoltzTraP2 interpolated the bands from 8062 irreducible k-points. The sums over the Fermi surface are at 300 K, without spin–orbit coupling. The plasma frequency is Drude's, unscreened. All electrons are taken to have one mean free path λ, which isn't calculated. Correlations that make electrons heavier are left out."], "caution": "Some of these results are doubtful; see the notes after them.", "values": {"plasma_frequency_eV": 0.9, "rms_fermi_velocity_1e5_m_per_s": 2.93, "resistivity_times_mean_free_path_1e-16_ohm_m2": 197, "lowest_plasma_frequency_eV": 0.75, "highest_plasma_frequency_eV": 1.02, "resistivity_times_mean_free_path_along_best_axis_1e-16_ohm_m2": 159, "resistivity_times_mean_free_path_along_worst_axis_1e-16_ohm_m2": 284}, "structure": {"cell": {"a": 7.069, "b": 4.504, "c": 19.046}, "sites": [["La", "4c", 0.1629, 0.25, 0.0812], ["La", "4c", 0.1962, 0.25, 0.2999], ["Mg", "4c", 0.4488, 0.25, 0.9403], ["Ge", "4c", 0.129, 0.25, 0.6883], ["Ge", "4c", 0.2453, 0.25, 0.467], ["Ge", "4c", 0.4872, 0.25, 0.6901]], "relaxed_in": "r²SCAN", "starting_structure": "a calculated one from the Alexandria database"}, "ground_state": {"method": "r²SCAN", "program": "dft", "energy_above_hull_meV_per_atom": 0, "magnetic_order": "none"}, "notes_on_the_results": {"notes": ["The plasma frequency is 1.02 eV along a, 0.90 along b and 0.75 along c, with a root mean square of 0.90. On their own k-mesh, these sums have 0.091 states per eV and atom at the Fermi level.", "The resistivity times λ is 159 × 10⁻¹⁶ Ω m² along a, 184 along b and 284 along c, with a harmonic mean of 197.", "In this method it has few carriers, whose number rests on a slight overlap of the bands, so these figures are only rough.", "The remaining notes are on the crystal's structure and ground state.", "The ground state's bands, in r²SCAN, touch or overlap only slightly, and that functional can close a real gap."]}, "run_times": {"this_property": ["r²SCAN single point with band energies, 21 runs (24 atoms, 80 k-points): from 21 s (bands at 36 k-points) to 10 min (bands at 1,151 k-points) on 16 vCPUs, summing to 79 min.", "BoltzTraP2, band interpolation and Boltzmann transport, 6 runs (24 atoms, 11 bands): from 2 s (36 irreducible k-points) to 67 s (3,003 irreducible k-points) on 4 vCPUs, summing to 87 s.", "BoltzTraP2, band interpolation and Boltzmann transport (24 atoms, 11 bands, 8,062 irreducible k-points): 3.6 min on 32 vCPUs (Intel Xeon).", "Together these used 23 vCPU-hours."]}}